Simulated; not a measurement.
{"formula": "Ba2SrPd4Sn3", "space_group": "P-4m2", "property": "orbital make-up of the electronic states", "method": {"name": "r²SCAN, with Löwdin's projections of the states", "program": "our DFT code", "known_error": "In our tests on 61 crystals, our DFT code and VASP agreed within 0.05 eV on a centre and 1 point on a share nine times in ten, but another choice of orbitals often changes a share by 10 to 60% of itself, and typically moves a centre by 0.1 eV, or by 0.3 for an early metal's d and 0.7 for a metal's p."}, "notes": ["Our DFT code projects the states on free atoms' orbitals, made orthogonal by Löwdin's method, and our own script averages over energy, so counts and shares are approximate.", "A shell's centre is the mean energy of the middle 80% of its filled states, over all its element's atoms, and its marks are the means around their 10% and 90% points. Its count includes its share of the bonds, so a formally empty shell has one too.", "Energies are from the Fermi level, and states are counted down to −12 eV, or −17 for Ba 5p, Sn 5s and Sn 5p. A shell may have gaps between its marks, so its centre is a mean and needn't be a level. Weight in a distant band can pull a mark far out, and the centre too.", "Densities of states are of both spins, and are converged to about 5%, except beside narrow peaks and in dips. Those at the Fermi level are averaged over about 0.1 eV, so beside a steep edge they take in its tail.", "The rest of the states lies in shells that aren't named, such as most elements' outer s, or in no orbital, as between the atoms. Most metals' empty p shells aren't projected on, so their neighbours' counts and shares take in part of that weight.", "The empty d shells of Ba and Sr are projected on for the shares, and not for the counts.", "The d shells of Ba and Sr are wide enough to take in part of the neighbours' states, so their weight at the Fermi level can be too high.", "These states are calculated without spin–orbit coupling, which would split Ba 5p and Sn 5p."], "structure": {"cell": {"a": 4.809, "c": 11.219}, "sites": [["Ba", "2g", 0, 0.5, 0.2685], ["Sr", "1a", 0, 0, 0], ["Pd", "1c", 0.5, 0.5, 0.5], ["Pd", "1d", 0, 0, 0.5], ["Pd", "2g", 0, 0.5, 0.851], ["Sn", "1b", 0.5, 0.5, 0], ["Sn", "2g", 0, 0.5, 0.6114]], "relaxed_in": "r²SCAN", "starting_structure": "a calculated one from the Alexandria database"}, "values": {"filled_shells": {"Ba 5p": {"electrons_per_atom": 6.0, "centre_eV": -13.76, "lower_mark_eV": -13.9, "upper_mark_eV": -13.4}, "Pd 4d": {"electrons_per_atom": 9.5, "centre_eV": -2.95, "lower_mark_eV": -3.9, "upper_mark_eV": -2.0}, "Sn 5s": {"electrons_per_atom": 1.6, "centre_eV": -7.33, "lower_mark_eV": -8.3, "upper_mark_eV": -2.8}, "Sn 5p": {"electrons_per_atom": 3.2, "centre_eV": -2.26, "lower_mark_eV": -4.2, "upper_mark_eV": -0.3}}, "states_at_the_fermi_level_per_eV_per_atom": 0.58, "mean_states_per_eV_per_atom_in_ranges_from_the_fermi_level": {"−1.5 to 0 eV": 0.5, "−0.3 to 0 eV": 0.68, "0 to 0.3 eV": 0.53, "0 to 1.5 eV": 0.45}, "shares_at_the_fermi_level_percent": {"Sn 5p": 40, "Ba 5d": 22, "Pd 4d": 18, "Sr 4d": 7, "Sn 5s": 2, "the rest": 10}, "states_at_the_fermi_level_per_eV_per_atom_of_its_element": {"Ba 5d": 0.65, "Sr 4d": 0.38, "Pd 4d": 0.26, "Sn 5s": 0.047, "Sn 5p": 0.78}}, "ground_state": {"method": "r²SCAN", "program": "our DFT code", "energy_above_hull_meV_per_atom": 62, "magnetic_order": "none"}, "notes_on_the_results": {"notes": ["Within 1.5 eV of the Fermi level the density of states, per eV and atom and averaged over about 0.1 eV, is highest (0.72) at −0.20 eV. It stays above half of that from −1.13 to +1.38 eV. Within 1.5 eV of the Fermi level it is lowest (0.29) at −1.25 eV."]}, "run_times": {"this_property": ["Our DFT code, r²SCAN single point with density of states, 2 runs (10 atoms, 256 k-points, 1,176-point k-mesh for the density of states): 46 to 52 s each on 16 vCPUs (AMD EPYC).", "Of these, the runs added for the analysis of the shells (methods run: r²SCAN) used 12 vCPU-minutes.", "Of these, the runs added for the analysis of the Fermi level (methods run: r²SCAN) used 14 vCPU-minutes.", "A calculation may also rest on runs that weren't added for it."]}}